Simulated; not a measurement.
{"material": "amorphous Al₉₅Sr₅ oxide", "nominal_atomic_percent": {"Al": 38.38, "O": 59.6, "Sr": 2.02}, "how_its_cells_were_made": "The learned potential PET-MAD-S 1.6 cooled 6 melts of about 99 atoms (starting temperature 3000 to 3600 K) at 67 to 79 K/ps, with its pressure corrected to DFT's, to 45% of their starting temperature, and then to 300 K in a few ps. VASP, in r²SCAN+rVV10 without spin, then relaxed each glass's atoms and volume at 0 K. Springs kept the hot anions from pairing. So fast a quench leaves more disorder than a real glass has, and the composition may really crystallise or unmix.", "cells": 6, "density": {"method": "The volume that VASP's r²SCAN+rVV10 gave after the learned potential's quench.", "known_error": "It was 4% from the measured density (root mean square) in 45 oxide glasses and dense films.", "g_per_cm3": 3.32}, "thermal_conductivity": {"method": "Calculated by the harmonic theory of Allen and Feldman, in r²SCAN+rVV10 without spin, by our plane-wave PAW DFT code. That relaxed each cell's atoms again at its volume, to 0.003 eV/Å, and found its force constants by perturbation theory, at 500 eV and Γ. They were interpolated to 4×4×4 wavevectors, with the long-ranged forces of the Born charges. A mode's diffusivity sums its couplings to the others by the heat flux, and we gave that sum's delta function a Gaussian's standard deviation of 1.5 to 1.6 meV, which is four spacings of the lower half of the modes. The modes have Bose–Einstein statistics, and the structure is frozen at every temperature. Anharmonicity, the long free paths of sound waves, any electrons' heat and a film's interfaces are left out.", "known_error": "It usually reads low, and it failed its check on films. For about 55 bulk oxide glasses at room temperature, it gave a median 0.8 of the measured value, and 0.65 to 1.1 for eight in ten. About a quarter of those were measured as diffusivities, which we multiplied by our own heat capacities. For 19 oxide and nitride films the median was 0.8 too, but that range was 0.5 to 1.6, and it predicted the changes between one laboratory's films no better than assuming none. In–Zn and In–Ga–Zn oxides read 0.45 to 0.75, and no oxide of Hf or Zr could be checked. Other temperatures are nearly unchecked, and the cold values can be much lower still, as Si₃N₄'s was at 100 K.", "numerical_tests": "In tests on three to fourteen oxide cells each, other k-points, a higher cutoff or HSE06 moved the value at 300 K by under 2%. Twice the atoms moved Al₂O₃'s by 2%, and SiO₂'s by −1 ± 8%. VASP's force constants, with our own sum, agreed within 3% in two cells.", "cautions": ["Some of these results are doubtful; see the notes after them."], "at_300_k_w_per_m_k": 1.48, "its_standard_error_over_the_cells": 0.02, "by_cell_at_300_k_w_per_m_k": {"1": 1.44, "2": 1.47, "3": 1.47, "4": 1.45, "5": 1.51, "6": 1.54}, "thermal_diffusivity_at_300_k_mm2_per_s": 0.596, "by_temperature_w_per_m_k": {"100 K": 0.552, "150 K": 0.887, "200 K": 1.15, "250 K": 1.34, "300 K": 1.48, "400 K": 1.66, "500 K": 1.77, "600 K": 1.83}, "notes_on_the_results": {"cautions": ["In cell 6, halving or doubling the Gaussian changes the value at 100 K by 10%."]}}, "minimum_thermal_conductivity": {"method": "Cahill and Pohl's formula, for comparison, with the speeds of sound from Voigt's averages of VASP's r²SCAN+rVV10 elastic constants. For those a learned potential proposed how the ions follow a strain.", "known_error": "For about 75 oxides and nitrides, the value at 300 K was a median 1.0 times the measured one, and 0.7 to 1.6 for eight in ten. Such cells' Young's moduli average about a fifth under the measured ones, so the speeds are probably a tenth low.", "longitudinal_and_transverse_speeds_km_per_s": [7.91, 4.36], "at_300_k_w_per_m_k": 1.4, "at_high_temperature_w_per_m_k": 1.9}, "thermodynamics": {"method": "Our harmonic sums over the same r²SCAN+rVV10 modes of our DFT code, at constant volume.", "known_error": "They weren't checked against measurements. They leave out anharmonicity, expansion, the glass transition and the configurational entropy.", "heat_capacity_j_per_g_k": {"100 K": 0.217, "150 K": 0.382, "200 K": 0.529, "250 K": 0.652, "300 K": 0.748, "400 K": 0.881, "500 K": 0.962, "600 K": 1.01}, "vibrational_entropy_at_300_k_j_per_k_and_mole_of_atoms": 13.5, "zero_point_energy_mev_per_atom": 89.5}, "vibrations": {"method": "Our sums over the same harmonic r²SCAN+rVV10 modes and Allen–Feldman diffusivities of our DFT code, with the cells pooled. A participation ratio is 1 where all atoms share a mode's energy equally.", "known_error": "They weren't checked against measurements. In four cells of various glasses, VASP's wavenumbers agreed within about 5 cm⁻¹ (root mean square). So small a cell describes the lowest band poorly, and overstates a localised mode's participation ratio.", "columns": ["per cent of the modes", "their mean diffusivity in mm²/s", "per cent of the conductivity at 300 K", "their mean participation ratio at Γ", "per cent of the infrared intensity at Γ, by the Born charges of every cell"], "by_wavenumber_per_cm": {"0 to 100": [2.8, 1.11, 7.9, 0.14, 0.7], "100 to 200": [10.7, 0.771, 20.3, 0.41, 2.3], "200 to 300": [14.2, 0.698, 22.8, 0.5, 4.7], "300 to 400": [14.7, 0.636, 19.3, 0.5, 10.7], "400 to 500": [12.4, 0.565, 12.5, 0.49, 10.5], "500 to 600": [11.5, 0.455, 7.9, 0.45, 16.1], "600 to 700": [11.6, 0.326, 4.6, 0.39, 23.1], "700 to 800": [9.7, 0.27, 2.6, 0.3, 17.2], "800 to 900": [8.3, 0.258, 1.6, 0.24, 11.0], "900 to 1000": [3.8, 0.243, 0.6, 0.12, 3.3], "1000 to 1100": [0.2, 0.075, 0.0, 0.02, 0.2]}}, "dielectric_response": {"method": "Perturbation theory in r²SCAN+rVV10 by our DFT code, on a shifted 2×2×2 mesh, with the ions' part from the harmonic modes at Γ. One soft mode can dominate that part in a cell, so these are medians over every cell.", "known_error": "These weren't themselves checked against measurements. In 356 oxide cells both constants were a median 2% above those of a method in VASP, whose static constant erred by about 25% against measured oxides. That one was 1.6 to 1.8 times too high for five of nine films with much La or Zr, and only 0.4 to 0.6 of the four highest measured constants, those of Nb₂O₅, SrTa₂O₆, LaLuO₃ and a bismuth borate.", "electronic_dielectric_constant": 2.85, "static_dielectric_constant": 9.53, "mean_born_charges_e": {"Al": 2.76, "O": -1.86, "Sr": 2.49}}, "run_times": ["r²SCAN+rVV10 relaxation, perturbation theory with a field and Allen–Feldman sums in our DFT code, 6 runs (99 atoms): 289 to 365 s each on 16 vCPUs (AMD EPYC)."]}